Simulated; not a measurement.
{"formula": "MgMn2(PO4)2F2", "space_group": "P-1", "property": "relaxed structure and formation energy", "method": {"name": "r²SCAN+U (U = 1.7 eV on Mn)", "program": "dft", "known_error": "On oxides and halides with a U in our tests, it missed measured formation enthalpies by 0.03 eV per atom and volumes by 1% on average. Its competing phases and elements may have used any of our builds. Put on one zero, their energies agreed within 0.13 meV per atom in nine of ten, but about one magnetic run in fifty ended in another state."}, "notes": ["A learned potential took the relaxation's first steps, and DFT finished it. No distortion of lower symmetry was looked for, except any that an order of spins or orbitals brings, so the crystal may be unstable against one.", "The hull is built from a list of measured and predicted phases of these elements, in the same method. Most of those were relaxed by a learned potential and then loosely by DFT, which in a few left the potential's cell as it was.", "The energies of the metals with a U, and of O₂, F₂ and Cl₂, each have a shift that is fitted to measured formation enthalpies.", "In our tests on fluorides of Cr and Co, the method favoured the metal's higher valence by about 0.2 eV per metal atom, which bears on the energy above the hull.", "A label such as Mn1 counts that element's sites, in the structure's order.", "The relaxed crystal is itself among the listed phases, one from the Materials Project.", "Its gap is called direct or indirect in the zone of the magnetic cell, which is twice as large as the crystal's primitive cell and folds its bands.", "In our tests on oxides, the gap in r²SCAN with a U missed measured ones by 0.5 eV on average, and was about as often too wide as too narrow.", "r²SCAN+U can choose the wrong magnetic order, or give one to a crystal that really has none."], "caution": "Some of these results are doubtful; see the notes after them.", "values": {"formation_energy_eV_per_atom": -2.587, "energy_above_hull_meV_per_atom": 55, "band_gap_eV": 1.74, "gap_is_direct": false, "least_direct_gap_eV": 1.76, "density_g_per_cm3": 3.43, "volume_Å3_per_atom": 11.67, "magnetic_order": "antiferromagnetic", "kind_of_order_is_decided_in_this_method": true, "net_moment_μB_per_formula_unit": 0.0, "dimensions_of_bonding": 3, "is_polar": false, "nearest_neighbours_Å": {"P–O": 1.51, "Mn–O": 1.91, "Mg–F": 1.94}, "neighbours": {"Mg": "2 F at 1.94 Å and 4 O (2 at 2.05 and 2 at 2.07 Å) [MgF₂O₄ octahedron, angles 78 to 102°]", "Mn1 and Mn2": "4 O at 1.91 to 1.96 Å and 2 F at 2.13 to 2.14 Å [MnO₄F₂ octahedron, angles 79 to 101°]", "P": "4 O at 1.51 to 1.57 Å", "O1 and O2": "1 P at 1.56 to 1.57 Å, 1 Mn at 1.93 Å and 1 Mg at 2.05 to 2.07 Å", "O3 and O4": "1 P at 1.51 to 1.52 Å and 1 Mn at 1.91 to 1.96 Å (P–O–Mn 139 to 149°)", "F": "1 Mg at 1.94 Å and 2 Mn at 2.13 and 2.14 Å"}, "shortest_distances_of_other_pairs_Å": {"Mg–Mn": 2.67, "Mn–Mn": 3.81}, "lowest_mixture_of_other_formulas": [{"formula": "MnPO4", "space_group": "P2_1/c", "share_of_atoms": 0.8, "formation_energy_eV_per_atom": -2.34, "structure_is_by_analogy": true}, {"formula": "MgF2", "space_group": "P4_2/mnm", "share_of_atoms": 0.2, "formation_energy_eV_per_atom": -3.849, "structure_is_from": "the Materials Project"}], "energy_above_that_mixture_meV_per_atom": 55}, "structure": {"cell": {"a": 5.084, "b": 5.345, "c": 7.204, "alpha": 109.44, "beta": 106.89, "gamma": 91.3}, "sites": [["Mg", "1a", 0, 0, 0], ["Mn", "1c", 0, 0.5, 0], ["Mn", "1f", 0.5, 0, 0.5], ["P", "2i", 0.3951, 0.5924, 0.745], ["O", "2i", 0.1919, 0.6776, 0.8738], ["O", "2i", 0.3037, 0.317, 0.0982], ["O", "2i", 0.341, 0.2888, 0.6483], ["O", "2i", 0.3483, 0.7459, 0.5985], ["F", "2i", 0.134, 0.8858, 0.2357]], "relaxed_in": "r²SCAN+U (U = 1.7 eV on Mn)", "before_relaxation": {"source": "a calculated one from the Materials Project", "space_group": "P-1", "cell": {"a": 5.147, "b": 5.429, "c": 7.33, "alpha": 109.51, "beta": 106.76, "gamma": 91.42}, "sites": [["Mg", "1a", 0, 0, 0], ["Mn", "1c", 0, 0.5, 0], ["Mn", "1f", 0.5, 0, 0.5], ["P", "2i", 0.396, 0.5932, 0.7452], ["O", "2i", 0.1907, 0.6768, 0.8706], ["O", "2i", 0.3049, 0.3164, 0.0988], ["O", "2i", 0.34, 0.2914, 0.6476], ["O", "2i", 0.3502, 0.7466, 0.6007], ["F", "2i", 0.1369, 0.8837, 0.2328]]}}, "notes_on_the_results": {"notes": ["Through its 4 O and 2 F, Mg shares faces with 2 Mn, and corners with 2 Mn and 4 P. Through its 4 O and 2 F, Mn1 shares faces with 2 Mg, and corners with 2 Mn (Mn–F–Mn 127°) and 4 P. Through its 4 O and 2 F, Mn2 shares corners with 2 Mg, 2 Mn (Mn–F–Mn 127°) and 4 P. Through its 4 O, P shares corners with 2 Mg and 4 Mn.", "The formation energy is relative to hcp Mg, Mn's fitted energy, black P (measured enthalpies usually start from red P or else from white P, which lies higher), O₂'s fitted energy and F₂'s fitted energy.", "Another structure of this formula, one from the Materials Project in space group P1, lies 19 meV per atom above the crystal.", "Occupations of the d shells' natural orbitals, out of 1 for each spin, with U = 1.7 eV on Mn: Mn1, majority 1.00 × 2, 0.99 × 2, 0.44 and minority 0.23, 0.14, 0.08, 0.05 × 2; Mn2, majority 1.00, 0.99 × 3, 0.40 and minority 0.22, 0.12, 0.08, 0.06, 0.05.", "The electrons with a U may settle in several states, and this is the lowest that a search found in this cell."]}, "run_times": {"relaxation_and_ground_state": ["The learned potential PET-OMat, first guess at the structure, which DFT may not use (15 atoms): 14 s on 4 vCPUs (AMD EPYC).", "r²SCAN+U single point, 2 runs (15 atoms, 54 k-points, spin-polarised): 20 to 21 s each on 4 vCPUs (AMD EPYC).", "r²SCAN+U single point, 25 runs (spin-polarised): from 8 s (15 atoms, 72 k-points, light settings) to 35 s (30 atoms, 120 k-points) on 16 vCPUs (AMD EPYC), summing to 6.5 min.", "r²SCAN+U search for the lowest filling of the orbitals, 2 runs (spin-polarised, light settings): 14 s (30 atoms, 8 k-points) and 23 s (15 atoms, 18 k-points) on 4 vCPUs (AMD EPYC).", "r²SCAN+U relaxation (15 atoms, 54 k-points, spin-polarised, 6 steps): 16 s on 16 vCPUs (AMD EPYC).", "r²SCAN+U single point with band energies, 2 runs (30 atoms, 120 k-points, spin-polarised): 29 s (bands at 90 k-points) and 64 s (bands at 115 k-points) on 16 vCPUs (AMD EPYC).", "Together these used 2.3 vCPU-hours."]}}